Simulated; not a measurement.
{"formula": "Mg5TiIn2", "space_group": "Amm2", "property": "magnetic moments under pressure", "method": {"name": "r²SCAN, from cells of slightly less and more volume with the shape and atoms relaxed, at 0 K", "program": "dft", "known_error": "In our tests of r²SCAN on three strongly magnetic metals, the net moment's fall with pressure was within 12% of the measured one in two of them, but three times too small in YFe₂, and in 29 crystals whose d ln m/d ln V was 1 or more, another meta-GGA found no magnetic order in half, and typically differed by a factor of two in the rest."}, "notes": ["The remaining notes are on the crystal's structure and ground state.", "r²SCAN can give a metal moments that are too large, or that the real one lacks, and can choose the wrong order."], "caution": "The crystal's structure or ground state is in some doubt; see the notes after the results.", "structure": {"cell": {"a": 4.945, "b": 6.212, "c": 11.045}, "sites": [["Mg", "2a", 0, 0, 0], ["Mg", "4d", 0, 0.2451, 0.2525], ["Mg", "4e", 0.5, 0.2481, 0.0903], ["Ti", "2b", 0.5, 0, 0.3416], ["In", "2a", 0, 0, 0.4992], ["In", "2b", 0.5, 0, 0.8374]], "relaxed_in": "r²SCAN", "starting_structure": "a calculated one from the Open Quantum Materials Database"}, "values": {"log_moment_slope_with_log_volume": 0.96, "hydrostatic_bulk_modulus_GPa": 52.2}, "ground_state": {"method": "r²SCAN", "program": "dft", "energy_above_hull_meV_per_atom": 38, "magnetic_order": "antiferromagnetic"}, "notes_on_the_results": {"notes": ["With 2% less and more volume (steps of 0.02 in ln V), and the shape and atoms relaxed, in the same magnetic order, the pressure changes by +1.09 and −1.00 GPa, which is a bulk modulus of 52.2 GPa. Each 1% of volume changes a by 0.30%, b by 0.35% and c by 0.35%.", "The integral of the spin density's size, which is 0.33 μB per atom, changes by −1.96% when squeezed and by +1.89% when stretched, so d ln m/d ln V is 0.96.", "The remaining notes are on the crystal's structure and ground state.", "In its magnetic order, a distortion strains the crystal by up to 0.8% and shifts atoms by up to 0.03 Å, which is averaged out in the structure that is given."]}, "run_times": {"this_property": ["r²SCAN relaxation in a fixed cell, 7 runs (16 atoms, 288 k-points, spin-polarised): from 73 s to 2.8 min (both of those: 4 steps) on 16 vCPUs, summing to 13 min."]}}